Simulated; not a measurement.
{"formula": "ThOs2B2", "space_group": "Fddd", "property": "orbital make-up of the electronic states", "method": {"name": "r²SCAN, with Löwdin's projections of the states", "program": "our DFT code", "known_error": "In our tests on 61 crystals, our DFT code and VASP agreed within 0.05 eV on a centre and 1 point on a share nine times in ten, but another choice of orbitals often changes a share by 10 to 60% of itself, and typically moves a centre by 0.1 eV, or by 0.3 for an early metal's d and 0.7 for a metal's p."}, "notes": ["Our DFT code projects the states on free atoms' orbitals, made orthogonal by Löwdin's method, and our own script averages over energy, so counts and shares are approximate.", "A shell's centre is the mean energy of the middle 80% of its filled states, over all its element's atoms, and its marks are the means around their 10% and 90% points. Its count includes its share of the bonds, so a formally empty shell has one too.", "Energies are from the Fermi level, and states are counted down to −12 eV, or −17 for Th 6d and B 2p. A shell may have gaps between its marks, so its centre is a mean and needn't be a level. Weight in a distant band can pull a mark far out, and the centre too.", "Densities of states are of both spins, and are converged to about 5%, except beside narrow peaks and in dips. Those at the Fermi level are averaged over about 0.1 eV, so beside a steep edge they take in its tail.", "The rest of the states lies in shells that aren't named, such as most elements' outer s, or in no orbital, as between the atoms. Most metals' empty p shells aren't projected on, so their neighbours' counts and shares take in part of that weight.", "The d shell of Th is wide enough to take in part of the neighbours' states, so its weight in the filled states and at the Fermi level can be too high.", "The f shell of Th is empty in the free atom, so its count is mixed in from other states, and its weight in the filled states and at the Fermi level depends much on the projection.", "These states are calculated without spin–orbit coupling, which would split Os 5d, Th 5f and Th 6d."], "values": {"filled_shells": {"Th 6d": {"electrons_per_atom": 2.5, "centre_eV": -3.3, "lower_mark_eV": -7.7, "upper_mark_eV": -0.8}, "Th 5f": {"electrons_per_atom": 0.6, "centre_eV": -2.12, "lower_mark_eV": -5.5, "upper_mark_eV": -0.5}, "Os 5d": {"electrons_per_atom": 6.9, "centre_eV": -3.32, "lower_mark_eV": -6.7, "upper_mark_eV": -1.1}, "B 2p": {"electrons_per_atom": 2.4, "centre_eV": -4.07, "lower_mark_eV": -6.3, "upper_mark_eV": -1.7}}, "states_at_the_fermi_level_per_eV_per_atom": 0.27, "mean_states_per_eV_per_atom_in_ranges_from_the_fermi_level": {"−1.5 to 0 eV": 0.52, "−0.3 to 0 eV": 0.27, "0 to 0.3 eV": 0.27, "0 to 1.5 eV": 0.48}, "shares_at_the_fermi_level_percent": {"Os 5d": 42, "Th 6d": 27, "B 2p": 13, "Th 5f": 10, "the rest": 8}, "states_at_the_fermi_level_per_eV_per_atom_of_its_element": {"Th 6d": 0.37, "Th 5f": 0.14, "Os 5d": 0.28, "B 2p": 0.086}}, "structure": {"origin_choice": 2, "cell": {"a": 6.6, "b": 9.075, "c": 10.123}, "sites": [["Th", "8a", 0.125, 0.125, 0.125], ["Os", "16g", 0.125, 0.125, 0.4875], ["B", "16f", 0.125, 0.4418, 0.125]], "relaxed_in": "r²SCAN", "starting_structure": "a calculated one from the Materials Project"}, "ground_state": {"method": "r²SCAN", "program": "our DFT code", "energy_above_hull_meV_per_atom": 0, "magnetic_order": "none"}, "notes_on_the_results": {"notes": ["Within 1.5 eV of the Fermi level the density of states, per eV and atom and averaged over about 0.1 eV, is highest (0.92) at −1.30 eV. Within 1.5 eV of the Fermi level it is lowest (0.26) at −0.15 eV."]}, "run_times": {"this_property": ["Our DFT code, r²SCAN single point with density of states (10 atoms, 8×8×8 k-mesh, 14×14×14 k-mesh for the density of states): 27 s on 16 vCPUs (AMD EPYC)."]}}